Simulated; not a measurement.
{"formula": "ScPtIn", "space_group": "P-62m", "property": "surface energy and work function", "of": {"face": "(1 1 -2 0)", "terminations": ["In, with 2 Sc at 0.55 Å beneath it as cut", "2 In, with 3 Pt at 1.03 Å beneath it as cut"]}, "method": {"name": "r²SCAN on a slab", "program": "dft", "known_error": "In our r²SCAN tests, work functions were 0.2 eV too low on average and up to 0.7 (37 faces of 16 crystals), and five elements' mean surface energies within 21% of measurement; compounds' are untested."}, "notes": ["The surface stress is rough: in our test on one face of a metal, it went from 0.8 to 1.9 N/m with the mesh and the thickness.", "The cut breaks 21.6 Sc–In (3.04 to 3.20 Å), 10.8 Sc–Pt (2.91 to 3.02 Å) and 8.7 Pt–In (2.78 Å) bonds per nm², for the two new faces together.", "The slab's two sides differ, so its energy and stress are their means, and any pair of numbers is in the order of the terminations.", "The slab is bare and stoichiometric. A learned potential (PET-OMat) chose its cut and starting positions, from which r²SCAN relaxed it, with its middle held. A reconstruction may have been missed, and no other thickness was tried.", "The values leave out spin–orbit coupling."], "caution": "The crystal's structure or ground state is in some doubt; see the notes after the results.", "structure": {"cell": {"a": 7.562, "c": 3.527}, "sites": [["Sc", "3f", 0.3994, 0, 0], ["Pt", "1a", 0, 0, 0], ["Pt", "2d", "1/3", "2/3", 0.5], ["In", "3g", 0.7274, 0, 0.5]], "relaxed_in": "r²SCAN", "starting_structure": "a calculated one from the Materials Project", "slab": {"atoms": 27, "thickness_A": 11.3, "surface_cell": {"a": 3.53, "b": 13.1, "gamma": 90.0}}}, "values": {"mean_surface_energy_J_per_m2": 1.5, "work_function_eV": [3.7, 3.99], "mean_tensile_surface_stress_averaged_over_directions_N_per_m": 1.4, "outer_atoms_move_out_from_slab_middle_A": [{"In": 0.01}, {"In": 0.03}]}, "ground_state": {"method": "r²SCAN", "program": "dft", "energy_above_hull_meV_per_atom": 0, "magnetic_order": "none"}, "notes_on_the_results": {"notes": ["Another cut of this face gives 1.51 J/m², as the mean of its two sides.", "The remaining notes are on the crystal's structure and ground state.", "Learned potentials relaxed some other structures of this formula and put them higher, and DFT didn't calculate them, so one may still be lower."]}, "run_times": {"this_property": ["The learned potential PET-OMat, first guess at the structure, which DFT may not use (9 atoms): 13 s on 4 vCPUs (AMD EPYC).", "The learned potential PET-OMat, screening and relaxations of candidate slabs, 3 runs (at most 112 atoms): from 37 s (1 face) to 3.3 min (10 faces) on 16 vCPUs (AMD EPYC), summing to 5.0 min.", "r²SCAN relaxation in a fixed cell, 6 runs (cell with vacuum): from 36 s (27 atoms, 33 k-points, 4 steps) to 5.7 min (72 atoms, 15 k-points, 6 steps) on 16 vCPUs (AMD EPYC), summing to 10 min.", "r²SCAN single point, 8 runs: from 40 s (27 atoms, 80 k-points, cell with vacuum) to 4.3 min (72 atoms, 28 k-points, cell with vacuum) on 16 vCPUs (AMD EPYC), summing to 13 min.", "r²SCAN single point, 3 runs (9 atoms): from 2.0 min (1,280 k-points) to 2.3 min (1,440 k-points) on 4 vCPUs (AMD EPYC), summing to 6.3 min.", "Together these used 8.0 vCPU-hours.", "These runs were for 6 cuts of its faces together."]}}